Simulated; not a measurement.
{"formula": "Li4NCl", "space_group": "R-3m", "property": "dielectric response", "method": {"name": "r²SCAN perturbation theory, at 0 K", "program": "dft", "known_error": "In our tests against measurements, in r²SCAN, electronic permittivities of main-group and closed-shell compounds were typically 4% too high (65 crystals), and static ones under 20 were 4% off (85, mostly measured at room temperature)."}, "notes": ["The indices and the reflectance, at normal incidence, hold well below the gap and above the vibrations, and the polarisability is by Clausius and Mossotti's relation. A single permittivity is a mean over directions, and the single index and the reflectance follow from the mean electronic permittivity. The principal indices are listed lowest first, and the birefringence is their spread.", "Tensors have x along a and y in the plane of a and b, and a Born tensor is that of the atom at its site's listed position, with a row for each direction of the field. An element's sites are numbered in the structure's order.", "The listed frequencies are harmonic, at Γ and transverse, with each degenerate set given once. Stability away from Γ wasn't calculated.", "The remaining notes are on the crystal's structure and ground state.", "The gap in r²SCAN is typically 20 to 30% too narrow, by our tests."], "structure": {"cell": {"a": 3.625, "c": 19.713}, "sites": [["Li", "6c", 0, 0, 0.0966], ["Li", "6c", 0, 0, 0.3443], ["N", "3a", 0, 0, 0], ["Cl", "3b", 0, 0, 0.5]], "relaxed_in": "r²SCAN", "starting_structure": "a calculated one from the Materials Project"}, "values": {"static_permittivity": 8.96, "electronic_permittivity": 3.68, "ionic_permittivity": 5.28, "refractive_index": 1.92, "principal_refractive_indices": [1.912, 1.921, 1.921], "birefringence": 0.01, "reflectance_below_the_gap": 0.099, "electronic_polarisability_Å3_per_formula_unit": 8.42, "static_permittivity_tensor": [[9.78, 0, 0], [0, 9.78, 0], [0, 0, 7.32]], "electronic_permittivity_tensor": [[3.69, 0, 0], [0, 3.69, 0], [0, 0, 3.65]], "born_charges_e": [{"site": "Li1", "mean": 1.03, "tensor": [[0.99, 0, 0], [0, 0.99, 0], [0, 0, 1.11]]}, {"site": "Li2", "mean": 0.75, "tensor": [[0.87, 0, 0], [0, 0.87, 0], [0, 0, 0.51]]}, {"site": "N", "mean": -2.31, "tensor": [[-2.58, 0, 0], [0, -2.58, 0], [0, 0, -1.77]]}, {"site": "Cl", "mean": -1.25, "tensor": [[-1.14, 0, 0], [0, -1.14, 0], [0, 0, -1.48]]}], "infrared_active_frequencies_cm-1": [138, 172, 293, 412, 482, 626], "permittivity_that_each_adds": [0.38, 0.89, 2.23, 1.45, 0.01, 0.33], "other_optical_frequencies_cm-1": [226, 271, 575, 593], "highest_polar_longitudinal_frequency_cm-1": 709}, "ground_state": {"method": "r²SCAN", "program": "dft", "energy_above_hull_meV_per_atom": 0, "magnetic_order": "none"}, "notes_on_the_results": {"notes": ["Of the 5.28 that the ions add to the mean permittivity, 2.23 comes from the vibration at 293 cm⁻¹ (kinetic energy 82% Li and 15% N), 1.45 from that at 412 cm⁻¹ (57% Li and 43% N) and 0.89 from that at 172 cm⁻¹ (53% Cl, 36% Li and 11% N). The lowest vibration that adds 0.1 or more is at 138 cm⁻¹ (52% Cl, 25% Li and 23% N), and adds 0.38. The polar vibrations' mean frequency, weighted by what each adds and taken over inverse squares, is 249 cm⁻¹.", "The lowest optical vibration's kinetic energy is 52% Cl, 25% Li and 23% N, and the highest one's 64% N and 36% Li.", "The structure's symmetry forbids piezoelectricity."]}, "run_times": {"this_property": ["r²SCAN DFPT Γ-point phonons, permittivity and Born charges with their ground state (6 atoms, 242 k-points, further k-points of its own for the field's response): 13 s on 4 vCPUs (Intel Xeon 6975P-C)."]}}